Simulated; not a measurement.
{"formula": "Cu2Se", "space_group": "P42_12", "property": "electric field gradients and quadrupole couplings", "method": {"name": "r²SCAN", "program": "dft", "known_error": "In our tests on 74 crystals, 83 quadrupole couplings of various elements lay typically 10% from the measured ones, and within 25% four times in five, though small ones can be far off."}, "notes": ["The gradients are for atoms at rest. Vzz is the tensor's principal value of largest size. A coupling is the size of eQVzz/h, for the isotope's tabulated quadrupole moment Q (Stone, IAEA, INDC(NDS)-0833, 2021).", "The remaining notes are on the crystal's structure and ground state.", "r²SCAN puts Cu's and Ag's filled d levels too high, so such a compound's gap is typically 0.6 to 1.1 eV too narrow, and can close."], "caution": "Some of these results are doubtful; see the notes after them.", "values": {"sites": {"Cu": {"Vzz_1e21_V_per_m2": -4.66, "asymmetry": 0.65, "Vzz_axis": "at 16° to its shortest bond (to Se)", "isotope": "63Cu", "quadrupole_coupling_size_MHz": 24.8, "highest_NQR_line_MHz": 13.2}, "Se": {"Vzz_1e21_V_per_m2": 2.45, "asymmetry": 0.0}}}, "structure": {"cell": {"a": 4.944, "c": 4.665}, "sites": [["Cu", "4e", 0.1848, 0.1848, 0], ["Se", "2c", 0, 0.5, 0.3171]], "relaxed_in": "r²SCAN", "starting_structure": "a calculated one from the Open Quantum Materials Database"}, "ground_state": {"method": "r²SCAN", "program": "dft", "energy_above_hull_meV_per_atom": 39, "magnetic_order": "none"}, "notes_on_the_results": {"notes": ["By Löwdin's projections, Cu's d orbitals hold 9.79 electrons, and dxy + dx²−y² − (dxz + dyz)/2 − dz² is +0.11, with z along the axis of Vzz. These counts move charge from anions to cations, so they compare only between sites with like neighbours, and to about 0.03 electron. A positive imbalance makes Vzz more positive, but uneven p orbitals, which aren't counted, often outweigh it.", "At Se, a coarser mesh of k-points may change the gradient by up to a quarter, or by 0.04 × 10²¹ V/m² where it is small.", "The remaining notes are on the crystal's structure and ground state.", "The crystal's relaxation began in space group P2_1 with 6 atoms in the primitive cell, and ended within 0.03 Å of the higher symmetry of space group P42_12."]}, "run_times": {"this_property": ["r²SCAN single point with electric field gradients (6 atoms, 3,528 k-points): 27 s on 16 vCPUs (Intel Xeon).", "r²SCAN single point with electric field gradients (6 atoms, 1,620 k-points): 23 s on 4 vCPUs (AMD EPYC).", "r²SCAN single point (6 atoms, 768 k-points): 28 s on 4 vCPUs (Intel Xeon).", "Together these used 11 vCPU-minutes."]}}